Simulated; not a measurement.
{"formula": "Na3Li2AlSi2O8", "space_group": "Cmce", "property": "band gap", "method": {"name": "HSE06, without phonons or spin–orbit coupling, but for the values that name the coupling", "program": "dft", "known_error": "In our tests on crystals other than halides to which it gave 4 to 6 eV, HSE06 missed 14 measured band gaps by 0.4 eV on average, nearly always too narrow, and 28 edges of absorption by as much, either way."}, "structure": {"cell": {"a": 14.016, "b": 14.638, "c": 7.096}, "sites": [["Na", "8d", 0.1211, 0, 0], ["Na", "8e", 0.25, 0.1511, 0.25], ["Na", "8f", 0, 0.135, 0.7508], ["Li", "16g", 0.0942, 0.2418, 0.0128], ["Al", "8d", 0.337, 0, 0], ["Si", "8e", 0.25, 0.3446, 0.25], ["Si", "8f", 0, 0.0978, 0.2837], ["O", "8f", 0, 0.133, 0.0678], ["O", "8f", 0, 0.1713, 0.4488], ["O", "16g", 0.0943, 0.029, 0.3046], ["O", "16g", 0.1547, 0.2171, 0.7647], ["O", "16g", 0.2422, 0.0886, 0.561]], "relaxed_in": "r²SCAN", "starting_structure": "a calculated one from the Materials Project"}, "values": {"band_gap_eV": 5.98, "gap_type": "direct", "valence_top_at": "Γ", "conduction_bottom_at": "Γ", "least_direct_gap_eV": 5.98, "band_gap_with_spin_orbit_eV": 5.98}, "ground_state": {"method": "r²SCAN", "program": "dft", "energy_above_hull_meV_per_atom": 4, "band_gap_eV": 4.91, "magnetic_order": "none"}, "notes_on_the_results": {"notes": ["Spin–orbit coupling doesn't change the gap in r²SCAN on this structure, and so is taken not to change HSE06's."]}, "run_times": {"this_property": ["HSE06 single point with band energies (64 atoms, 8 k-points, bands at 3 k-points): 34 s on 32 vCPUs (AMD EPYC).", "r²SCAN+SOC single point with band energies (64 atoms, 16 k-points, with a search for the band edges over many further k-points): 44 s on 16 vCPUs (AMD EPYC).", "Together these used 30 vCPU-minutes.", "Of these, the runs added for a study of the band edges with spin–orbit coupling (methods run: r²SCAN+SOC) used 12 vCPU-minutes.", "A calculation may also rest on runs that weren't added for it."]}}